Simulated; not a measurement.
{"formula": "TiNbGe", "space_group": "P4/nmm", "property": "magnetic moments under pressure", "method": {"name": "r²SCAN, from cells of slightly less and more volume with the shape and atoms relaxed, at 0 K", "program": "dft", "known_error": "In our tests of r²SCAN on three strongly magnetic metals, the net moment's fall with pressure was within 12% of the measured one in two of them, but three times too small in YFe₂, and in 29 crystals whose d ln m/d ln V was 1 or more, another meta-GGA found no magnetic order in half, and typically differed by a factor of two in the rest."}, "caution": "The crystal's structure or ground state is in some doubt; see the notes after the results.", "structure": {"origin_choice": 2, "cell": {"a": 3.657, "c": 7.353}, "sites": [["Ti", "2a", 0.75, 0.25, 0], ["Nb", "2c", 0.25, 0.25, 0.3684], ["Ge", "2c", 0.25, 0.25, 0.7354]], "relaxed_in": "r²SCAN", "starting_structure": "a calculated one from the Alexandria database"}, "values": {"log_moment_slope_with_log_volume": 2.91, "hydrostatic_bulk_modulus_GPa": 162}, "ground_state": {"method": "r²SCAN", "program": "dft", "energy_above_hull_meV_per_atom": 65, "magnetic_order": "antiferromagnetic"}, "notes_on_the_results": {"notes": ["With 2% less and more volume (steps of 0.02 in ln V), and the shape and atoms relaxed, in the same magnetic order, the pressure changes by +3.37 and −3.09 GPa, which is a bulk modulus of 162 GPa. Each 1% of volume changes a by 0.36% and c by 0.27%.", "The integral of the spin density's size, which is 0.20 μB per atom, changes by −5.82% when squeezed and by +5.83% when stretched, so d ln m/d ln V is 2.91.", "The remaining notes are on the crystal's structure and ground state.", "The crystal lies 65 meV per atom above another structure of this formula, one from OQMD in space group P-62m.", "DFT often gives a metal weak moments that the real one lacks, so this one's may not be real.", "In its magnetic order, a distortion shifts atoms by up to 0.01 Å, which is averaged out in the structure that is given."]}, "run_times": {"this_property": ["r²SCAN relaxation in a fixed cell, 7 runs (12 atoms, 450 k-points, spin-polarised): from 23 s (1 step) to 97 s (5 steps) on 16 vCPUs, summing to 6.0 min."]}}